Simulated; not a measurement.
{"formula": "Na3GdI6", "space_group": "C2", "property": "band gap", "method": {"name": "HSE06, without phonons or spin–orbit coupling, but for the values that name the coupling", "program": "dft", "known_error": "In our tests on 150 semiconductors to which it gave 1 to 4 eV, HSE06 missed the measured gap by 0.3 eV on average, and was up to about 1 eV too narrow in ionic ones."}, "notes": ["The least direct gap is taken within one spin.", "That is with the moments along c, and is only an estimate, since a magnet's band edges may be other states in the two methods.", "Coordinates of k are in the reciprocal axes of the conventional cell.", "The remaining notes are on the crystal's structure and ground state.", "r²SCAN+rVV10 can choose the wrong magnetic order, or give one to a crystal that really has none."], "caution": "The crystal's structure or ground state is in some doubt; see the notes after the results.", "structure": {"cell": {"a": 7.767, "b": 13.395, "c": 7.705, "beta": 110}, "sites": [["Na", "2a", 0, 0, 0], ["Na", "2a", 0, 0.3352, 0], ["Na", "2b", 0, 0.8376, 0.5], ["Gd", "2a", 0, 0.6669, 0], ["I", "4c", 0.2395, 0.6677, 0.7562], ["I", "4c", 0.2445, 0.8277, 0.2482], ["I", "4c", 0.2447, 0.5069, 0.2476]], "relaxed_in": "r²SCAN+rVV10", "starting_structure": "a calculated one from the Materials Project"}, "values": {"band_gap_eV": 4.0, "gap_type": "indirect", "valence_top_at": "Γ", "conduction_bottom_at": "zone-boundary point k = (0, 1, 0)", "least_direct_gap_eV": 4.09, "least_direct_gap_at": "zone-boundary point k = (0, 1, 0)", "band_gap_with_spin_orbit_eV": 3.52}, "ground_state": {"method": "r²SCAN+rVV10", "program": "dft", "energy_above_hull_meV_per_atom": 8, "band_gap_eV": 2.6, "band_gap_with_spin_orbit_eV": 2.13, "magnetic_order": "ferromagnetic", "kind_of_order_is_decided_in_this_method": false}, "notes_on_the_results": {"notes": ["Both edges belong to the majority spin.", "The gap with spin–orbit coupling is HSE06's, less the 0.48 eV that the coupling takes from the gap in r²SCAN+rVV10 on this structure.", "The remaining notes are on the crystal's structure and ground state.", "The magnetic order is undecided, since the lowest states are too close to rank with confidence. The spins lie 7.7 Å or more apart and hardly couple, so they would be paramagnetic at all but the lowest temperatures."]}, "run_times": {"this_property": ["HSE06 single point with band energies (10 atoms, 3×3×3 k-mesh, bands at 6 k-points, spin-polarised): 53 s on 16 vCPUs (AMD EPYC)."]}}